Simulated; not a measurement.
{"material": "amorphous SiO₂/largely crystalline HfO₂ with an oxide layer of 75% Y and 25% Rb", "family": "dipole layers between amorphous silica and largely crystalline hafnia", "design": {"dopant": "Y", "codopant": "Rb", "share": 25}, "added_cations_1e14_per_cm2": {"Rb": 1.81, "Y": 5.44}, "method": "Learned potentials made this structure. NEP89 quenched the two films, and PET-MAD relaxed them, and then, with every mass set to 25 u, melted the middle of the stack at 5000 K, held it at 3200 K for 4.5 ps, cooled it to 1400 K in 9 ps and then to 100 K, and relaxed it. r²SCAN at 500 eV (PAW, Γ point, dipole correction) then relaxed it for up to 12 steps, towards 0.12 eV/Å. Atoms tagged 0 stayed where the potentials put them, and those tagged 2 moved as one body. The undoped stacks' and crystalline oxides' values were calculated beforehand in the DFT code, with the same PAW files. A threshold shift is the vacuum step of a blank, which is the same stack with a layer of HfO₂, less this stack's.", "check_against_measurements": "This method missed its check: for six elements, differences between mean shifts were 0.32 V off, where 0.25 was allowed and predicting no change gives 0.44. That supports a large change's direction, and not its size. The other quantities are unchecked. No measured shift was compared for Rb. Measured with Y alone, in other stacks: −0.14 V for 0.1 nm of its oxide, and −0.22 V for 0.7 nm (Zheng et al., IEEE Transactions on Electron Devices, 2022).", "limits": "There is no silicon channel, gate metal or fixed charge, and the layer was put at the interface by hand. The potentials have no explicit long-range electrostatics. PET-MAD's energies favour large dipoles more than r²SCAN's do, so it probably exaggerates differences between layers. The slab's free faces can set its gap. The melt's height is fixed by an assumed volume for each oxide, which the added thickness mostly repeats.", "note": "This is one small glass. Its step scatters from glass to glass by 0.6 to 1.2 V, depending on the layer, so only the mean of many is a prediction. A state's shares are as the DFT code divides it among the atoms, and another division would give other shares.", "zero_of_the_shifts": "The blank only adds HfO₂ to HfO₂, which should shift nothing, yet its vacuum step lies 0.26 ± 0.05 V from that of the stack with no layer, for an unknown cause. So the zero of these shifts is unsure by about that much, and those from the blank were mostly more negative than the measured ones.", "threshold_shift_of_all_cells_V": {"mean": -1.014, "standard_error": 0.09, "cells": 125, "mean_from_the_stack_with_no_layer": -0.749}, "r2SCAN": {"vacuum_step_hafnia_less_silica_eV": -0.141, "slab_gap_eV": 4.171, "highest_filled_state_shares": {"O": 0.94, "Si": 0.0, "Hf": 0.04, "Y": 0.01, "Rb": 0.0}, "lowest_empty_state_shares": {"O": 0.65, "Si": 0.17, "Hf": 0.04, "Y": 0.08, "Rb": 0.06}, "threshold_shift_V": -1.384, "largest_force_left_eV_per_angstrom": 0.116, "dopants": {"Rb": {"effective_coordination_number": 7.86, "oxygen_bond_angstrom": 3.1, "share_of_its_oxygens_on_Si": 1.0, "share_of_its_oxygens_on_Hf": 0.12}, "Y": {"effective_coordination_number": 5.27, "oxygen_bond_angstrom": 2.248, "share_of_its_oxygens_on_Si": 0.57, "share_of_its_oxygens_on_Hf": 0.67}}, "Si_O_Si_bridges": 39, "oxygens_on_one_Si": 18, "O_O_bonds": 0}, "structure_from_the_learned_potentials": {"cell_angstrom": [10.5, 10.5, 29.0], "elements": "O Si Si O O O Si O O O O Si O Si Si O Si Si O O O Si Si O O O O O O O O O Si O O O Si Si O O O Si O O O O Si O Si O Si O O O O Si O O Si Si O O Si Si O O Si O Si O O O Hf O O Hf O O Hf O O O Hf Hf Hf O O Hf O O Hf O O Hf O O O Hf O O O O O O Hf Hf O O O O O O O O O O O Hf Hf O O O O O O Hf Hf O O Hf O O Hf Hf Hf O O O O Hf O Hf Hf Hf Y O O Rb Y O O Y O O O Y Y O O Rb O Y", "tags": "110111100111101011111011101101111001010000000011000001100111110010010000122122112221122122111222111111122111211212221221112122122211222221111221111111111111111111", "positions_angstrom": [[1.374, 2.376, 9.296], [1.791, 8.094, 9.27], [0.545, 3.571, 8.681], [0.761, 2.133, 11.859], [10.437, 4.435, 9.882], [7.227, 0.636, 16.156], [7.19, 2.617, 10.532], [4.433, 6.752, 5.094], [5.133, 9.379, 5.59], [7.466, 10.152, 9.527], [4.856, 5.544, 9.359], [9.522, 5.508, 10.697], [8.041, 3.444, 16.253], [8.955, 9.348, 6.731], [3.451, 0.884, 13.713], [5.259, 4.156, 5.15], [0.184, 7.885, 11.747], [8.33, 8.499, 13.532], [1.261, 8.309, 12.824], [9.759, 3.866, 14.295], [8.405, 5.031, 11.692], [8.358, 6.497, 7.984], [3.522, 10.01, 10.92], [5.783, 6.357, 18.208], [7.265, 2.466, 12.119], [4.256, 7.725, 7.532], [8.852, 6.489, 9.527], [0.156, 6.249, 11.612], [6.817, 6.023, 7.908], [4.988, 9.944, 10.234], [9.185, 8.41, 12.097], [2.99, 2.499, 13.494], [5.965, 0.31, 9.301], [9.848, 2.943, 7.707], [9.446, 10.3, 7.945], [3.802, 10.343, 12.488], [4.066, 5.213, 5.528], [1.026, 1.342, 10.515], [5.896, 3.523, 7.56], [5.955, 1.586, 5.635], [10.474, 4.151, 5.418], [6.244, 3.152, 6.015], [1.408, 8.662, 7.768], [2.59, 8.597, 5.527], [10.284, 9.016, 5.805], [8.441, 7.936, 7.305], [2.348, 6.15, 16.232], [10.276, 0.339, 10.24], [6.064, 0.06, 6.249], [7.864, 3.404, 5.828], [1.165, 8.214, 6.235], [2.559, 4.74, 5.081], [1.379, 4.453, 7.584], [8.452, 1.974, 9.685], [2.452, 0.59, 10.462], [1.242, 4.994, 6.032], [0.971, 6.608, 6.064], [2.436, 6.579, 9.046], [9.404, 2.973, 15.616], [8.924, 0.449, 9.344], [5.9, 1.796, 9.904], [6.939, 4.107, 9.857], [9.262, 3.897, 6.492], [3.867, 6.323, 8.321], [2.962, 8.622, 10.292], [5.434, 0.229, 7.748], [4.122, 8.143, 5.933], [0.47, 8.238, 10.157], [6.134, 4.733, 8.622], [9.126, 5.378, 7.134], [7.634, 10.082, 6.091], [3.843, 5.244, 7.127], [4.186, 3.47, 14.998], [5.599, 7.726, 22.103], [5.598, 10.449, 21.909], [0.43, 2.113, 18.39], [9.099, 7.726, 22.101], [7.351, 5.24, 23.864], [8.96, 10.256, 16.256], [7.159, 4.025, 19.364], [9.101, 10.449, 21.91], [0.348, 2.799, 23.914], [9.099, 3.947, 23.491], [9.007, 5.118, 19.733], [3.671, 2.251, 18.618], [3.848, 5.24, 23.864], [9.097, 2.475, 22.101], [0.102, 7.921, 17.963], [3.848, 8.048, 23.916], [7.348, 2.798, 23.919], [8.994, 10.3, 19.81], [1.847, 3.377, 18.968], [2.69, 5.768, 17.795], [9.1, 9.196, 23.493], [0.349, 8.048, 23.916], [0.35, 10.491, 23.867], [0.808, 6.754, 16.25], [2.293, 5.171, 19.715], [7.347, 6.41, 20.321], [3.894, 9.181, 19.881], [7.368, 9.079, 20.147], [7.405, 1.142, 20.2], [0.055, 9.012, 19.784], [0.348, 5.241, 23.864], [2.099, 3.946, 23.491], [7.272, 7.713, 18.67], [3.848, 6.418, 20.233], [4.251, 3.051, 16.858], [7.349, 10.489, 23.866], [3.793, 1.121, 20.341], [5.876, 3.998, 14.257], [9.1, 5.2, 21.907], [2.15, 0.842, 18.264], [2.1, 10.449, 21.909], [5.599, 5.2, 21.908], [5.599, 2.475, 22.104], [5.438, 1.27, 18.404], [5.599, 3.947, 23.491], [7.348, 6.611, 22.39], [4.116, 3.89, 19.726], [9.005, 6.507, 18.283], [0.436, 5.976, 20.091], [2.099, 2.474, 22.101], [0.295, 1.059, 20.223], [3.849, 2.799, 23.917], [3.848, 1.36, 22.392], [5.624, 5.168, 19.809], [7.349, 8.048, 23.918], [2.098, 5.2, 21.908], [2.099, 9.196, 23.492], [9.607, 3.465, 18.931], [1.974, 8.333, 18.527], [0.348, 6.61, 22.39], [5.6, 9.196, 23.493], [0.347, 1.36, 22.391], [2.098, 7.726, 22.1], [3.849, 10.49, 23.867], [8.675, 8.959, 17.84], [7.694, 7.037, 13.794], [2.036, 9.977, 19.793], [0.388, 9.507, 16.717], [7.348, 1.36, 22.393], [3.848, 6.611, 22.39], [5.585, 10.306, 19.77], [1.392, 8.7, 14.955], [2.113, 0.316, 14.436], [3.172, 7.543, 15.907], [6.546, 7.657, 11.037], [0.81, 2.164, 13.926], [9.386, 8.941, 14.709], [9.324, 1.429, 14.868], [7.814, 4.883, 13.719], [9.209, 0.948, 18.024], [2.786, 4.968, 15.188], [5.812, 9.011, 18.136], [7.339, 2.268, 18.045], [6.924, 1.19, 14.032], [4.779, 1.244, 14.545], [7.259, 9.697, 13.338], [2.562, 4.686, 11.489], [0.318, 2.724, 16.396], [4.013, 7.756, 18.132]]}, "structure_after_r2SCAN": {"cell_angstrom": [10.5, 10.5, 29.0], "elements": "O Si Si O O O Si O O O O Si O Si Si O Si Si O O O Si Si O O O O O O O O O Si O O O Si Si O O O Si O O O O Si O Si O Si O O O O Si O O Si Si O O Si Si O O Si O Si O O O Hf O O Hf O O Hf O O O Hf Hf Hf O O Hf O O Hf O O Hf O O O Hf O O O O O O Hf Hf O O O O O O O O O O O Hf Hf O O O O O O Hf Hf O O Hf O O Hf Hf Hf O O O O Hf O Hf Hf Hf Y O O Rb Y O O Y O O O Y Y O O Rb O Y", "tags": "110111100111101011111011101101111001010000000011000001100111110010010000122122112221122122111222111111122111211212221221112122122211222221111221111111111111111111", "positions_angstrom": [[1.378, 2.353, 9.258], [1.794, 8.068, 9.245], [0.545, 3.571, 8.681], [0.77, 2.161, 11.819], [10.435, 4.417, 9.882], [7.381, 0.473, 16.057], [7.199, 2.602, 10.532], [4.433, 6.752, 5.094], [5.133, 9.379, 5.59], [7.482, 10.141, 9.526], [4.86, 5.55, 9.355], [9.527, 5.496, 10.692], [8.077, 3.274, 16.002], [8.955, 9.348, 6.731], [3.591, 0.818, 13.639], [5.259, 4.156, 5.15], [0.218, 7.86, 11.689], [8.42, 8.422, 13.476], [1.342, 8.308, 12.706], [9.884, 3.786, 14.181], [8.414, 5.01, 11.68], [8.358, 6.497, 7.984], [3.541, 9.966, 10.889], [5.935, 6.201, 18.008], [7.294, 2.442, 12.113], [4.256, 7.725, 7.532], [8.856, 6.476, 9.522], [0.184, 6.225, 11.588], [6.817, 6.023, 7.908], [4.993, 9.894, 10.178], [9.216, 8.362, 12.019], [3.147, 2.405, 13.317], [5.981, 0.29, 9.298], [9.848, 2.943, 7.707], [9.446, 10.3, 7.945], [3.91, 10.235, 12.448], [4.066, 5.213, 5.528], [1.048, 1.342, 10.499], [5.896, 3.523, 7.56], [5.955, 1.586, 5.635], [10.474, 4.151, 5.418], [6.244, 3.152, 6.015], [1.408, 8.662, 7.768], [2.59, 8.597, 5.527], [10.284, 9.016, 5.805], [8.441, 7.936, 7.305], [2.433, 6.0, 16.048], [10.3, 0.325, 10.232], [6.064, 0.06, 6.249], [7.864, 3.404, 5.828], [1.165, 8.214, 6.235], [2.559, 4.74, 5.081], [1.379, 4.453, 7.584], [8.46, 1.963, 9.679], [2.47, 0.572, 10.494], [1.242, 4.994, 6.032], [0.971, 6.608, 6.064], [2.426, 6.554, 9.023], [9.497, 2.843, 15.451], [8.938, 0.439, 9.353], [5.909, 1.767, 9.919], [6.927, 4.086, 9.851], [9.262, 3.897, 6.492], [3.867, 6.323, 8.321], [2.967, 8.594, 10.252], [5.434, 0.229, 7.748], [4.122, 8.143, 5.933], [0.463, 8.208, 10.101], [6.134, 4.733, 8.622], [9.126, 5.378, 7.134], [7.634, 10.082, 6.091], [3.843, 5.244, 7.127], [4.304, 3.396, 14.875], [5.762, 7.562, 21.914], [5.76, 10.285, 21.72], [0.59, 1.971, 18.245], [9.261, 7.561, 21.912], [7.513, 5.075, 23.675], [9.131, 10.133, 16.14], [7.308, 3.894, 19.173], [9.264, 10.285, 21.721], [0.51, 2.635, 23.725], [9.261, 3.782, 23.302], [9.158, 4.974, 19.555], [3.831, 2.117, 18.447], [4.01, 5.076, 23.676], [9.259, 2.311, 21.912], [0.25, 7.766, 17.825], [4.01, 7.884, 23.727], [7.511, 2.634, 23.731], [9.149, 10.133, 19.645], [1.999, 3.243, 18.781], [2.816, 5.621, 17.597], [9.262, 9.032, 23.304], [0.512, 7.884, 23.727], [0.512, 10.326, 23.678], [0.912, 6.638, 16.084], [2.449, 5.028, 19.536], [7.494, 6.262, 20.128], [4.058, 9.019, 19.683], [7.518, 8.917, 19.967], [7.57, 0.985, 20.009], [0.22, 8.862, 19.623], [0.51, 5.076, 23.676], [2.262, 3.782, 23.302], [7.416, 7.558, 18.479], [4.008, 6.274, 20.025], [4.419, 3.006, 16.732], [7.511, 10.324, 23.678], [3.939, 0.954, 20.145], [5.877, 4.153, 14.139], [9.263, 5.035, 21.718], [2.312, 0.711, 18.07], [2.262, 10.284, 21.721], [5.762, 5.036, 21.719], [5.762, 2.311, 21.915], [5.595, 1.134, 18.234], [5.762, 3.782, 23.302], [7.511, 6.447, 22.202], [4.262, 3.741, 19.57], [9.146, 6.348, 18.092], [0.588, 5.847, 19.89], [2.262, 2.31, 21.913], [0.462, 0.91, 20.041], [4.011, 2.635, 23.728], [4.011, 1.195, 22.204], [5.77, 5.023, 19.624], [7.512, 7.883, 23.729], [2.26, 5.035, 21.719], [2.261, 9.031, 23.303], [9.738, 3.313, 18.755], [2.135, 8.186, 18.342], [0.51, 6.446, 22.201], [5.762, 9.032, 23.304], [0.51, 1.196, 22.202], [2.261, 7.562, 21.911], [4.011, 10.326, 23.679], [8.838, 8.81, 17.684], [7.782, 6.979, 13.779], [2.21, 9.836, 19.603], [0.551, 9.384, 16.6], [7.51, 1.196, 22.204], [4.011, 6.447, 22.201], [5.738, 10.146, 19.58], [1.546, 8.62, 14.849], [2.261, 0.279, 14.395], [3.293, 7.362, 15.69], [6.515, 7.58, 11.12], [0.998, 2.174, 13.878], [9.535, 8.832, 14.595], [9.46, 1.308, 14.708], [7.897, 4.835, 13.743], [9.373, 0.803, 17.874], [2.773, 4.782, 15.0], [5.972, 8.866, 17.94], [7.498, 2.125, 17.917], [7.074, 1.08, 13.981], [4.916, 1.213, 14.465], [7.341, 9.607, 13.288], [2.599, 4.784, 11.615], [0.399, 2.616, 16.26], [4.169, 7.598, 17.929]]}, "run_times": ["melt and quench of 2 cells with the learned potential PET-MAD, 64 runs (162 atoms): 2,376 to 4,956 s each on 4 vCPUs (AMD EPYC, Intel Xeon).", "r²SCAN relaxation, 126 runs (162 atoms): 130 to 880 s each on 16 vCPUs (AMD EPYC, Intel Xeon).", "HSE06 single point, 4 runs (162 atoms): 788 to 1,684 s each on 16 vCPUs (Intel Xeon)."]}